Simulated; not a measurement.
{"formula": "CrMn3Ge", "space_group": "Cm", "property": "electric field gradients and quadrupole couplings", "method": {"name": "r²SCAN", "program": "dft", "known_error": "In our tests on 74 crystals, none a known magnet or with a U, 83 quadrupole couplings lay typically 10% from the measured ones, but small ones can be far off, and in four salts with nearly degenerate d orbitals Fe's Mössbauer splittings were mostly 1.6 to 3 times too large."}, "notes": ["The gradients are for atoms at rest. Vzz is the tensor's principal value of largest size. A coupling is the size of eQVzz/h, for the isotope's tabulated quadrupole moment Q (Stone, IAEA, INDC(NDS)-0833, 2021). A site's number counts its element's sites in the structure's order.", "The gradients are those of the magnetic state, whose order, uneven filling of the orbitals or slight distortion can give a site a gradient or an asymmetry that the structure's symmetry forbids. Where it makes a site's atoms differ, the largest is given. An NQR line leaves out the hyperfine field of that order, which would split it.", "The remaining notes are on the crystal's structure and ground state.", "r²SCAN puts the magnetic metals Cr, Fe and Co too low in energy beside many of their compounds, so one that has been made can seem unstable, most of all where that element is among its competing phases.", "r²SCAN can give a metal moments that are too large, or that the real one lacks, and can choose the wrong order.", "r²SCAN's large moments on Mn made several metals' volumes over 5% too large in our tests."], "caution": "Some of these results are doubtful; see the notes after them.", "values": {"sites": {"Cr": {"Vzz_1e21_V_per_m2": -2.96, "asymmetry": 0.59, "isotope": "53Cr", "quadrupole_coupling_size_MHz": 10.7, "highest_NQR_line_MHz": 5.68}, "Mn1": {"Vzz_1e21_V_per_m2": -2.14, "asymmetry": 0.01, "Vzz_axis": "along a", "isotope": "55Mn", "quadrupole_coupling_size_MHz": 17.1, "highest_NQR_line_MHz": 5.12}, "Mn2": {"Vzz_1e21_V_per_m2": -1.17, "asymmetry": 0.99, "isotope": "55Mn", "quadrupole_coupling_size_MHz": 9.35, "highest_NQR_line_MHz": 2.48}, "Mn3": {"Vzz_1e21_V_per_m2": 1.65, "asymmetry": 0.61, "Vzz_axis": "along a", "isotope": "55Mn", "quadrupole_coupling_size_MHz": 13.1, "highest_NQR_line_MHz": 3.71}, "Ge": {"Vzz_1e21_V_per_m2": 1.95, "asymmetry": 0.03, "isotope": "73Ge", "quadrupole_coupling_size_MHz": 9.24, "highest_NQR_line_MHz": 1.54}}}, "structure": {"cell": {"a": 8.773, "b": 3.929, "c": 5.832, "beta": 134.6}, "sites": [["Cr", "2a", 0, 0, 0], ["Mn", "2a", 0.1926, 0, 0.8031], ["Mn", "2a", 0.3991, 0, 0.6059], ["Mn", "2a", 0.598, 0, 0.3965], ["Ge", "2a", 0.799, 0, 0.2027]], "relaxed_in": "r²SCAN", "starting_structure": "a calculated one from the Alexandria database"}, "ground_state": {"method": "r²SCAN", "program": "dft", "energy_above_hull_meV_per_atom": 56, "magnetic_order": "antiferromagnetic"}, "notes_on_the_results": {"notes": ["By Löwdin's projections, Mn1's d orbitals hold 5.65 electrons, and dxy + dx²−y² − (dxz + dyz)/2 − dz² is +0.01, with z along the axis of Vzz; Mn2's d orbitals hold 5.64 electrons, and dxy + dx²−y² − (dxz + dyz)/2 − dz² is +0.03, with z along the axis of Vzz; Mn3's d orbitals hold 5.60 electrons, and dxy + dx²−y² − (dxz + dyz)/2 − dz² is +0.01, with z along the axis of Vzz. These counts move charge from anions to cations, so they compare only between sites with like neighbours, and to about 0.03 electron. A positive imbalance makes Vzz more positive, but uneven p orbitals, which aren't counted, often outweigh it.", "At Cr and Ge, a coarser mesh of k-points may change the gradient by up to a quarter, or by 0.04 × 10²¹ V/m² where it is small.", "Where the asymmetry is near 1, Vzz's sign and axis say little.", "The remaining notes are on the crystal's structure and ground state.", "The crystal's relaxation moved far from the starting structure."]}, "run_times": {"this_property": ["r²SCAN single point with electric field gradients, 2 runs (10 atoms, spin-polarised): 73 s (1,440 k-points) and 2.0 min (2,904 k-points) on 16 vCPUs (AMD EPYC).", "r²SCAN single point (10 atoms, 648 k-points, spin-polarised): 79 s on 16 vCPUs (Intel Xeon).", "Together these used 73 vCPU-minutes."]}}